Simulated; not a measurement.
{"formula": "Rh5CuGa6", "space_group": "Immm", "property": "relaxed structure and formation energy", "method": {"name": "r²SCAN", "program": "dft", "known_error": "On alloys and other crystals with few anions or none in our tests, it missed measured formation enthalpies by 0.05 eV per atom and volumes by 1.5% on average. Its competing phases and elements may have used any of our builds. Put on one zero, their energies agreed within 0.13 meV per atom in nine of ten, but about one magnetic run in fifty ended in another state."}, "notes": ["A learned potential took the relaxation's first steps, and DFT finished it. No distortion of lower symmetry was looked for, except any that an order of spins or orbitals brings, so the crystal may be unstable against one.", "The hull is built from a list of measured and predicted phases of these elements, in the same method. Most of those were relaxed by a learned potential and then loosely by DFT, which in a few left the potential's cell as it was.", "In our tests the cohesive energies of 22 transition metals missed by 0.4 eV per atom on average, and a compound carries its elements' errors in proportion.", "The states at the Fermi level are averaged over about 0.1 eV.", "A label such as Rh1 counts that element's sites, in the structure's order.", "The formation energy is relative to fcc Rh, fcc Cu and α-Ga.", "Our list of phases has no other structure of this formula, so none was compared."], "structure": {"cell": {"a": 4.285, "b": 5.848, "c": 12.945}, "sites": [["Rh", "2a", 0, 0, 0], ["Rh", "4i", 0, 0, 0.3319], ["Rh", "4j", 0.5, 0, 0.1628], ["Cu", "2d", 0.5, 0, 0.5], ["Ga", "4h", 0, 0.2449, 0.5], ["Ga", "8l", 0, 0.2518, 0.1672]], "relaxed_in": "r²SCAN", "before_relaxation": {"source": "a calculated one from the Alexandria database", "space_group": "Immm", "cell": {"a": 4.336, "b": 5.925, "c": 13.137}, "sites": [["Rh", "2a", 0, 0, 0], ["Rh", "4i", 0, 0, 0.3334], ["Rh", "4j", 0.5, 0, 0.1623], ["Cu", "2d", 0.5, 0, 0.5], ["Ga", "4h", 0, 0.246, 0.5], ["Ga", "8l", 0, 0.2513, 0.1677]]}}, "values": {"formation_energy_eV_per_atom": -0.587, "energy_above_hull_meV_per_atom": 50, "cohesive_energy_eV_per_atom": 4.6, "band_gap_eV": 0.0, "states_at_fermi_level_per_eV_per_atom": 0.37, "unenhanced_sommerfeld_coefficient_mJ_per_K2_per_mol_of_atoms": 0.87, "density_g_per_cm3": 10.2, "volume_Å3_per_atom": 13.52, "magnetic_order": "none", "dimensions_of_bonding": 3, "is_polar": false, "nearest_neighbours_Å": {"Cu–Ga": 2.58, "Rh–Ga": 2.58}, "neighbours": {"Rh1": "8 Ga (4 at 2.61 and 4 at 2.62 Å), 2 Cu at 2.92 Å and 4 Rh at 3.01 Å", "Rh2": "8 Ga (6 at 2.59 and 2 at 2.60 Å), 4 Rh (2 at 2.92 and 2 at 3.06 Å) and 2 Cu at 3.05 Å", "Rh3": "8 Ga (2 at 2.58, 4 at 2.60 and 2 at 2.64 Å) and 6 Rh (2 at 2.92, 2 at 3.01 and 2 at 3.06 Å)", "Cu": "8 Ga (4 at 2.58 and 4 at 2.61 Å) and 6 Rh (2 at 2.92 and 4 at 3.05 Å)", "Ga1": "2 Cu at 2.58 Å, 6 Rh (2 at 2.58, 2 at 2.60 and 2 at 2.61 Å) and 6 Ga (1 at 2.86, 1 at 2.98 and 4 at 3.05 Å)", "Ga2": "7 Rh at 2.59 to 2.64 Å, 1 Cu at 2.61 Å and 6 Ga at 2.90 to 3.05 Å"}, "lowest_mixture_of_other_formulas": [{"formula": "RhGa", "space_group": "Pm-3m", "share_of_atoms": 0.667, "formation_energy_eV_per_atom": -0.727, "structure_is_from": "the Materials Project"}, {"formula": "Rh3Ga5", "space_group": "P-1", "share_of_atoms": 0.222, "formation_energy_eV_per_atom": -0.633, "structure_is_from": "the Materials Project"}, {"formula": "Cu3Ga", "space_group": "P6_3/mmc", "share_of_atoms": 0.111, "formation_energy_eV_per_atom": -0.105, "structure_is_from": "the Materials Project"}], "energy_above_that_mixture_meV_per_atom": 50}, "notes_on_the_results": {"notes": ["No lower state came from starting with parallel spins."]}, "run_times": {"relaxation_and_ground_state": ["The learned potential PET-MAD, first guess at the structure, which DFT may not use (12 atoms): 25 s on 4 vCPUs (Intel Xeon).", "r²SCAN single point, 5 runs (12 atoms): from 22 s (64 k-points, spin-polarised) to 64 s (540 k-points) on 4 vCPUs (Intel Xeon), summing to 3.1 min.", "r²SCAN relaxation (12 atoms, 240 k-points, 5 steps): 12 s on 16 vCPUs (Intel Xeon).", "r²SCAN single point with band energies (12 atoms, 320 k-points, bands at 233 k-points): 28 s on 16 vCPUs (Intel Xeon).", "Together these used 25 vCPU-minutes."]}}